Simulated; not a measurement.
{"formula": "MgAl2O4", "space_group": "Cmcm", "property": "point defect", "of": {"defect": "Si on Al's site"}, "method": {"name": "DD-RSH-CAM supercell at one k-point, with the atoms held where r²SCAN left them after a search in PBEsol, and corrected for its size", "program": "VASP 6.6.1, with our DFT code for the band gap and the permittivities, and pydefect 0.10.1 for the correction", "known_error": "Seventeen donors' levels were 0.19 eV from measured ones on average, but the six deeper than 0.1 eV were 0.4 off and the worst 1.7."}, "notes": ["Charges from +1 to −1 were calculated, in a supercell of 112 atoms whose images lie 10.7 Å apart. There, at one mean-value k-point, away from Γ, VASP relaxed nine defect structures with PBEsol, and then, with r²SCAN, the best at each charge that the defect held. A relaxation stops, often at its first step in the second functional, once it is predicted to gain under 4 meV more in the first or 8 meV in the second, and that gain is counted. One that runs out of steps may have up to 50 meV left. The size correction (after Kumagai and Oba) uses a static permittivity of 11.5 to 18.4 by axis.", "VASP then ran DD-RSH-CAM on four of the defect's structures and on the perfect cell, with the atoms held. Those are the states that were stable in r²SCAN or might become so, and the hybrid hasn't tested any other charge. The valence-band top is the perfect cell's highest level, moved by r²SCAN's step from its k-point to the true top, and the gap of 9.1 eV is DD-RSH-CAM's by our DFT code. DD-RSH-CAM's share of exact exchange falls from 100% at short range to 32% at long range, which is the inverse of the crystal's electronic permittivity, and is half way between at 0.3 Å.", "Only the nearest neighbours are listed, so longer bonds may be left out.", "In our tests on nine oxides of Zn, Cd or main-group metals, DD-RSH-CAM's gap was always wider than the measured one, by 0.7 eV on average. So this gap may be too wide, and levels may lie nearer one edge or both than is given.", "The remaining notes are on the crystal's structure and ground state.", "The gap in r²SCAN is typically 20 to 30% too narrow, by our tests."], "caution": "Some of these results are doubtful; see the notes after them.", "structure": {"cell": {"a": 2.775, "b": 9.17, "c": 9.372}, "sites": [["Mg", "4c", 0, 0.1113, 0.25], ["Al", "8f", 0, 0.3656, 0.0731], ["O", "4a", 0, 0, 0], ["O", "4c", 0, 0.4518, 0.25], ["O", "8f", 0, 0.2699, 0.6101]], "relaxed_in": "r²SCAN", "starting_structure": "a calculated one from the Open Quantum Materials Database"}, "values": {"host_band_gap_eV": 9.09, "stable_charges": [1, -1], "transition_levels": [{"charges": "+1/-1", "above_valence_band_eV": 7.24, "below_conduction_band_eV": 1.85}]}, "ground_state": {"method": "r²SCAN", "program": "our DFT code", "energy_above_hull_meV_per_atom": 97, "magnetic_order": "none"}, "notes_on_the_results": {"notes": ["As the Fermi level rises through the gap, the defect's charge goes from +1 to −1. (+1/−1) lies 7.24 eV above the valence-band top and 1.85 eV below the conduction-band bottom. It takes more than one electron at once (negative U), and there the charge 0 lies 0.48 eV higher.", "Counting from the valence-band top, the study from r²SCAN's energies, in HSE06's gap of 7.1 eV, has (+1/0) at 5.50 eV; (0/−1) unsettled at 6.77 eV. That puts (+1/0) 1.62 eV below HSE06's conduction-band bottom. That study's energy at a charge of 0 isn't plain r²SCAN's, whose self-interaction tends to spread a carrier. The trapped electron's energy is taken from its orbital, as calculated in the same structure without that carrier. Not all of that study's levels are settled.", "At a charge of +1, it has 6 O at 1.75 to 1.88 Å, where Al had 6 O at 1.84 to 1.98 Å. At a charge of −1, it has 3 O at 1.74 Å, where Al had 6 O at 1.84 to 1.98 Å (of which 3 O are now 2.32 to 2.51 Å away), and lies 0.3 Å off the site.", "With self-interaction taken out, the study in r²SCAN traps an electron 1.62 eV from the conduction-band bottom, at a charge of 0. Methods can differ by half an eV or more on such a carrier, even on one structure.", "The remaining notes are on the crystal's structure and ground state.", "The crystal lies 97 meV per atom above another structure of this formula, a measured one (COD 9005807) in space group Fd-3m."]}, "run_times": {"this_property": ["Our DFT code, r²SCAN DFPT permittivity and Born charges with their ground state (14 atoms, 80 k-points, further k-points of its own for the field's response): 6 s on 16 vCPUs (AMD EPYC).", "Our DFT code, RPA@r²SCAN dielectric matrix at one q-point with its ground state (14 atoms, 5 k-points, 1,071 empty bands, 150 eV screening cutoff): 10 s on 16 vCPUs (AMD EPYC).", "Our DFT code, DD-RSH-CAM single point (14 atoms, 40 k-points): 15 s on 16 vCPUs (AMD EPYC).", "Our DFT code, DD-RSH-CAM's screened stand-in single point with band energies (14 atoms, 40 k-points, bands at 3 k-points): 24 s on 16 vCPUs (AMD EPYC).", "Our DFT code, r²SCAN single point (14 atoms, 80 k-points): 6 s on 4 vCPUs (AMD EPYC).", "Our DFT code, HSE06 single point with band energies (14 atoms, 40 k-points, bands at 3 k-points): 22 s on 16 vCPUs (AMD EPYC).", "Our DFT code, r²SCAN single point with band energies (14 atoms, 225 k-points, bands at 4 k-points): 14 s on 4 vCPUs (Intel Xeon).", "Our DFT code, r²SCAN DFPT Γ-point phonons, permittivity and Born charges with their ground state (14 atoms, 80 k-points, further k-points of its own for the field's response): 14 s on 16 vCPUs (AMD EPYC).", "pydefect, finite-size charge corrections, 16 runs: 2 to 3 s each on 4 vCPUs, summing to 38 s.", "Its runs, timed or not, include those on the perfect crystal, and the semilocal search for the defect's structures."]}}